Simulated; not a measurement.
{"formula": "CoSi2", "space_group": "Fm-3m", "property": "relaxed structure and ground state", "method": {"name": "PBEsol", "program": "dft", "in_general": "The crystal is relaxed with density functional theory in a plane-wave PAW code, using PBEsol, a GGA functional, with spin. DFT starts from a learned potential's guess (PET-MAD or PET-OMat) where that lies near the starting structure, and from the starting structure too where the guess goes far. A few collinear magnetic orders are tried wherever a moment survives, and the relaxation keeps the starting symmetry unless such an order lowers it. All this is at 0 K, for perfectly ordered crystals, without zero-point energy, spin–orbit coupling, a Hubbard U or long-range dispersion forces."}, "values": {"volume_Å3_per_atom": 12.49, "density_g_per_cm3": 5.1, "formation_energy_eV_per_atom": -0.581, "band_gap_eV": 0.0, "magnetic_order": "none"}, "structure": {"cell": {"a": 5.312}, "sites": [["Co", "4a", 0, 0, 0], ["Si", "8c", 0.25, 0.25, 0.25]], "relaxed_in": "PBEsol", "starting_structure": "a measured one from the Crystallography Open Database", "before_relaxation": {"space_group": "Fm-3m", "cell": {"a": 5.365}, "sites": [["Co", "4a", 0, 0, 0], ["Si", "8c", 0.25, 0.25, 0.25]]}}, "measured": ["Measured at an unlisted temperature: a = 5.365 Å (Comptes Rendus Hebdomadaires des Seances de l'Academie des Sciences 231, 626, 1950; COD 1008148). The relaxed volume is 2.9% smaller."], "notes_on_the_results": {"notes": ["Relaxed CoSi₂: space group Fm-3m, 3 atoms in the primitive cell, 12.49 Å³ per atom, 5.10 g/cm³", "Neighbours: Co has 8 Si at 2.30 Å [cube]. Si has 4 Co at 2.30 Å and 6 Si at 2.66 Å. The shortest Co–Co distance is 3.76 Å.", "Formation energy: −0.581 eV per atom, from ferromagnetic hcp Co (space group P6_3/mmc) and Si (space group Fd-3m).", "Magnetism: no moments. No lower state came from starting with parallel spins.", "Band gap (PBEsol): none, so it is a metal. The density of states at the Fermi level, averaged over about 0.1 eV, is 0.33 per eV per atom."]}, "run_times": {"this_calculation": ["PBEsol single point, 4 runs (3 atoms): from 1 s (6×6×6 k-mesh, spin-polarised) to 2 s (1,024 k-points, spin-polarised, light settings) on 4 vCPUs (AMD EPYC), summing to 5 s.", "PBEsol relaxation, 2 runs (3 atoms, 4 steps): 6 s (1,024 k-points) and 6 s (18×18×18 k-mesh) on 4 vCPUs.", "PBEsol single point with band energies (3 atoms, 11×11×11 k-mesh, bands at 182 k-points): 1 s on 4 vCPUs (AMD EPYC).", "Together these used 72 vCPU-seconds."]}}